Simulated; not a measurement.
{"formula": "LaMgZnGa2", "space_group": "I-4m2", "property": "Bader charges", "method": {"name": "r²SCAN, with Bader's analysis of the density", "program": "our DFT code", "known_error": "In our tests on over 100 crystals, our DFT code's and VASP's mean charges of an element differed by 0.01 e in the median, and by about 0.3 e at most, in perchlorates, where our DFT code's match a calculation with all the electrons."}, "notes": ["A Bader charge is not an oxidation state: in a salt it's usually smaller, and in an alloy it also counts how the atoms share the space.", "Our own script averages the atoms' charges, and gives any maximum of the density on a bond between two like atoms of a non-metal or metalloid to those atoms.", "Electrons between the atoms, as in an electride, count as an atom's unless the density has a maximum there."], "values": {"mean_charges_e": {"La": 1.43, "Mg": 1.48, "Zn": -0.43, "Ga": -1.24}, "mean_basin_volumes_Å3": {"La": 24.1, "Mg": 6.8, "Zn": 20.8, "Ga": 26.7}}, "structure": {"cell": {"a": 4.334, "c": 11.191}, "sites": [["La", "2a", 0, 0, 0], ["Mg", "2c", 0, 0.5, 0.25], ["Zn", "2d", 0, 0.5, 0.75], ["Ga", "4e", 0, 0, 0.3889]], "relaxed_in": "r²SCAN", "starting_structure": "a calculated one from the Alexandria database"}, "ground_state": {"method": "r²SCAN", "program": "our DFT code", "energy_above_hull_meV_per_atom": 7, "magnetic_order": "none"}, "run_times": {"this_property": ["Our DFT code, r²SCAN single point with Bader charges (5 atoms, 864 k-points): 22 s on 4 vCPUs (AMD EPYC)."]}}